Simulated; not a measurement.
{"formula": "Tl3BiSn2Te6", "space_group": "C2/m", "property": "relaxed structure and formation energy", "method": {"name": "r²SCAN+rVV10", "program": "dft"}, "notes": ["A learned potential took the relaxation's first steps, and DFT finished it. No distortion of lower symmetry was looked for, except any that an order of spins or orbitals brings, so the crystal may be unstable against one.", "The values with spin–orbit coupling rest on a further run, with no atom moved. All the others leave it out. In our tests on four compounds of Pb, formation energies lay 0.12 eV per atom below measured enthalpies on average without the coupling, and 0.03 below with it.", "The hull is built from a list of measured and predicted phases of these elements, in the same method. Most of those were relaxed by a learned potential and then loosely by DFT, which in a few left the potential's cell as it was.", "Without spin–orbit coupling, which lowers free atoms of Tl, Pb, Bi and Po, the cohesive energy is too high.", "The states at the Fermi level are averaged over about 0.1 eV.", "A label such as Tl1 counts that element's sites, in the structure's order.", "Our list of phases has no other structure of this formula, so none was compared."], "values": {"formation_energy_eV_per_atom": -0.3, "energy_above_hull_meV_per_atom": 22, "cohesive_energy_eV_per_atom": 2.93, "band_gap_eV": 0.0, "states_at_fermi_level_per_eV_per_atom": 0.51, "unenhanced_sommerfeld_coefficient_mJ_per_K2_per_mol_of_atoms": 1.19, "density_g_per_cm3": 7.65, "volume_Å3_per_atom": 33.01, "magnetic_order": "none", "formation_energy_with_spin_orbit_eV_per_atom": -0.257, "band_gap_with_spin_orbit_eV": 0.0, "states_at_fermi_level_with_spin_orbit_per_eV_per_atom": 0.52, "dimensions_of_bonding": 3, "is_polar": false, "nearest_neighbours_Å": {"Sn–Te": 3.06, "Bi–Te": 3.13, "Tl–Te": 3.31}, "neighbours": {"Tl1": "6 Te at 3.31 Å [TlTe₆ octahedron, angles 82 to 98°]", "Tl2": "6 Te (1 at 3.32, 3 at 3.34 and 2 at 3.35 Å) [TlTe₆ octahedron, angles 82 to 97°]", "Bi": "6 Te (4 at 3.13 and 2 at 3.16 Å) [BiTe₆ octahedron]", "Sn": "6 Te at 3.06 to 3.10 Å [SnTe₆ octahedron]", "Te1": "2 Sn at 3.09 Å, 1 Bi at 3.16 Å and 3 Tl (1 at 3.32 and 2 at 3.35 Å)", "Te2": "3 Sn (1 at 3.06 and 2 at 3.10 Å) and 3 Tl (1 at 3.31 and 2 at 3.34 Å)", "Te3": "1 Sn at 3.08 Å, 2 Bi at 3.13 Å and 3 Tl (2 at 3.31 and 1 at 3.34 Å)"}, "lowest_mixture_of_other_formulas": [{"formula": "Tl2SnTe3", "space_group": "Pnma", "share_of_atoms": 0.429, "formation_energy_eV_per_atom": -0.316, "structure_is_from": "the Materials Project"}, {"formula": "TlBiTe2", "space_group": "R-3m", "share_of_atoms": 0.333, "formation_energy_eV_per_atom": -0.345, "structure_is_from": "the Materials Project"}, {"formula": "TlSn4Te5", "space_group": "R-3m", "share_of_atoms": 0.238, "formation_energy_eV_per_atom": -0.299, "structure_is_from": "OQMD"}], "energy_above_that_mixture_meV_per_atom": 22}, "structure": {"cell": {"a": 20.132, "b": 4.41, "c": 9.36, "beta": 107.56}, "sites": [["Tl", "2a", 0, 0, 0], ["Tl", "4i", 0.3357, 0, 0.6663], ["Bi", "2c", 0, 0, 0.5], ["Sn", "4i", 0.3305, 0, 0.1623], ["Te", "4i", 0.1644, 0, 0.6029], ["Te", "4i", 0.1711, 0, 0.0708], ["Te", "4i", 0.4912, 0, 0.2573]], "relaxed_in": "r²SCAN+rVV10", "before_relaxation": {"source": "a calculated one from the Alexandria database", "space_group": "C2/m", "cell": {"a": 20.467, "b": 4.518, "c": 9.397, "beta": 108.07}, "sites": [["Tl", "2a", 0, 0, 0], ["Tl", "4i", 0.3354, 0, 0.666], ["Bi", "2c", 0, 0, 0.5], ["Sn", "4i", 0.3305, 0, 0.1613], ["Te", "4i", 0.1635, 0, 0.6048], ["Te", "4i", 0.1717, 0, 0.0719], ["Te", "4i", 0.4904, 0, 0.2587]]}}, "notes_on_the_results": {"notes": ["Through its 6 Te, Tl1 shares edges with 6 Tl, 2 Bi and 4 Sn, and corners with 4 Bi and 2 Sn. Through its 6 Te, Tl2 shares edges with 6 Tl, 2 Bi and 4 Sn, and corners with 1 Bi and 5 Sn. Through its 6 Te, Bi shares edges with 6 Tl, 2 Bi and 4 Sn, and corners with 6 Tl. Through its 6 Te, Sn shares edges with 6 Tl, 2 Bi and 4 Sn, and corners with 6 Tl.", "The formation energy is relative to hcp Tl, rhombohedral Bi, grey Sn and trigonal Te.", "No moments survive from a start with parallel spins."], "on_the_method": {"known_error": "On compounds with a large volume per atom in our tests, it missed measured formation enthalpies by 0.06 eV per atom and volumes by 1.7% on average. Its competing phases and elements may have used any of our builds. Put on one zero, their energies agreed within 0.13 meV per atom in nine of ten, but about one magnetic run in fifty ended in another state."}}, "run_times": {"relaxation_and_ground_state": ["The learned potential PET-MAD, first guess at the structure, which DFT may not use (12 atoms): 13 s on 4 vCPUs (Intel Xeon).", "r²SCAN+rVV10 single point (12 atoms, 24 k-points, spin-polarised): 33 s on 4 vCPUs (Intel Xeon).", "r²SCAN+rVV10 single point, 2 runs (12 atoms, 96 k-points, light settings): 10 s and 19 s (spin-polarised) on 16 vCPUs (Intel Xeon).", "r²SCAN+rVV10 relaxation, 2 runs (12 atoms): 52 s (96 k-points, 12 steps) and 56 s (240 k-points, 7 steps) on 16 vCPUs (Intel Xeon).", "r²SCAN+rVV10 single point with band energies (12 atoms, 135 k-points, bands at 178 k-points): 27 s on 16 vCPUs (Intel Xeon).", "r²SCAN+rVV10 single point with density of states (12 atoms, 60 k-points, 480-point k-mesh for the density of states): 54 s on 16 vCPUs (Intel Xeon).", "r²SCAN+rVV10+SOC single point with density of states (12 atoms, 60 k-points, 480-point k-mesh for the density of states): 1.7 min on 16 vCPUs (Intel Xeon).", "Together these used 89 vCPU-minutes."]}}